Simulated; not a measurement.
{"formula": "FeGaCl5", "space_group": "C2/c", "property": "magnetic ground state among collinear orders", "method": {"name": "r²SCAN+U+rVV10 (U = 2.5 eV on Fe)", "program": "dft", "known_error": "On oxides and halides with a U in our tests, it told rightly whether a magnet has a net moment or is an antiferromagnet in 158 of 184, missed measured ordered moments by 0.3 μB on average, and gave an order to 10 of 11 that really have none. Its competing phases and elements may have used any of our builds. Put on one zero, their energies agreed within 0.13 meV per atom in nine of ten, but about one magnetic run in fifty ended in another state."}, "notes": ["The moments are spins alone, and a site's is that within a sphere whose radius is about 0.4 of its atom's shortest bond.", "In our tests on five chlorides and bromides, the gap in r²SCAN with a U was up to 1.5 eV too narrow."], "caution": "Some of these results are doubtful; see the notes after them.", "values": {"magnetic_order": "antiferromagnetic", "kind_of_order_is_decided_in_this_method": true, "net_moment_μB_per_formula_unit": 0.0, "site_moments_μB": {"Fe": [3.57, -3.57]}, "list_of_orders": [{"order": "the ground state's order (spins opposed in all of the Fe–Fe pairs at 4.38 Å and none at 6.77 Å)", "energy_meV_per_magnetic_atom": -21}, {"order": "spins opposed in all of the Fe–Fe pairs at 4.38 Å and half at 6.77 Å", "energy_meV_per_magnetic_atom": -21}, {"order": "spins opposed in all of the Fe–Fe pairs at 4.38 Å and all at 6.77 Å", "energy_meV_per_magnetic_atom": -21}, {"order": "spins opposed in half of the Fe–Fe pairs at 4.38 Å and all at 6.77 Å", "energy_meV_per_magnetic_atom": -11.1}, {"order": "parallel spins", "energy_meV_per_magnetic_atom": 0}]}, "structure": {"cell": {"a": 7.948, "b": 10.96, "c": 8.755, "beta": 112.19}, "sites": [["Fe", "4a", 0, 0, 0], ["Ga", "4e", 0, 0.304, 0.25], ["Cl", "4e", 0, 0.9144, 0.25], ["Cl", "8f", 0.1564, 0.1931, 0.1431], ["Cl", "8f", 0.1768, 0.421, 0.4496]], "relaxed_in": "r²SCAN+U+rVV10 (U = 2.5 eV on Fe)", "starting_structure": "a calculated one from the Alexandria database"}, "ground_state": {"method": "r²SCAN+U+rVV10", "program": "dft", "energy_above_hull_meV_per_atom": 20}, "notes_on_the_results": {"notes": ["By their coarse meshes of k-points, the list's energies can be several meV off.", "Spins are opposed in all of the Fe–Fe pairs at 4.38 Å. The spins form alternating (001) layers, 4.1 Å apart.", "This is the lowest state found from nine collinear starts. The list's distances and energies, per Fe, are from rougher runs with fewer k-points, on the structure relaxed from parallel spins. With the full k-points, and relaxed only where that promised a gain, this state lies 21 meV per Fe below parallel spins. Relaxing this order promised next to no gain, so its structure is the one to which the parallel start relaxed. The list leaves out further states, from −10.8 up.", "The electrons with a U may settle in several states, and this is the lowest that a search found in this cell."]}}